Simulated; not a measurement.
{"formula": "Pu4PI5", "space_group": "C2/m", "property": "electric field gradients and quadrupole couplings", "method": {"name": "r²SCAN+U (U = 1 eV on Pu)", "program": "dft", "known_error": "In our tests on 74 crystals, none a known magnet or with a U, 83 quadrupole couplings lay typically 10% from the measured ones, but small ones can be far off, and in four salts with nearly degenerate d orbitals Fe's Mössbauer splittings were mostly 1.6 to 3 times too large."}, "notes": ["The gradients are for atoms at rest. Vzz is the tensor's principal value of largest size. A coupling is the size of eQVzz/h, for the isotope's tabulated quadrupole moment Q (Stone, IAEA, INDC(NDS)-0833, 2021). A site's number counts its element's sites in the structure's order.", "Spin–orbit coupling is left out, which can move the gradients at and beside Pu and I. In our tests it moved some heavy elements' by next to nothing, and Bi's in Bi₂Se₃ by over half.", "The gradients are those of the magnetic state, whose order, uneven filling of the orbitals or slight distortion can give a site a gradient or an asymmetry that the structure's symmetry forbids. Where it makes a site's atoms differ, the largest is given. An NQR line leaves out the hyperfine field of that order, which would split it.", "The remaining notes are on the crystal's structure and ground state.", "The ground state's moments on plutonium are the spins alone, without the orbital moments that spin–orbit coupling brings. The real moments on plutonium, and their order, may be quite different, and in many such metals they vanish.", "r²SCAN+U can choose the wrong magnetic order, or give one to a crystal that really has none."], "caution": "Some of these results are doubtful; see the notes after them.", "values": {"sites": {"Pu1": {"Vzz_1e21_V_per_m2": null}, "Pu2": {"Vzz_1e21_V_per_m2": null}, "P": {"Vzz_1e21_V_per_m2": 0.48, "asymmetry": 0.71}, "I1": {"Vzz_1e21_V_per_m2": -20.4, "asymmetry": 0.18, "Vzz_axis": "at 88° to its shortest bond (to Pu)", "isotope": "127I", "quadrupole_coupling_size_MHz": 340, "highest_NQR_line_MHz": 101}, "I2": {"Vzz_1e21_V_per_m2": 9.31, "asymmetry": 0.16, "Vzz_axis": "along a (towards a neighbouring Pu)", "isotope": "127I", "quadrupole_coupling_size_MHz": 155, "highest_NQR_line_MHz": 46.3}, "I3": {"Vzz_1e21_V_per_m2": 4.34, "asymmetry": 0.08, "Vzz_axis": "at 53° to its shortest bond (to Pu)", "isotope": "127I", "quadrupole_coupling_size_MHz": 72.2, "highest_NQR_line_MHz": 21.6}}}, "structure": {"cell": {"a": 19.465, "b": 4.345, "c": 8.908, "beta": 103.02}, "sites": [["Pu", "4i", 0.1507, 0, 0.074], ["Pu", "4i", 0.4998, 0, 0.2143], ["P", "2a", 0, 0, 0], ["I", "2c", 0, 0, 0.5], ["I", "4i", 0.3288, 0, 0.182], ["I", "4i", 0.3328, 0, 0.6574]], "relaxed_in": "r²SCAN+U (U = 1 eV on Pu)", "starting_structure": "a calculated one from the Alexandria database"}, "ground_state": {"method": "r²SCAN+U", "program": "dft", "energy_above_hull_meV_per_atom": 0, "magnetic_order": "antiferromagnetic"}, "notes_on_the_results": {"notes": ["In 10²¹ V/m², Vzz comes out as −6.73 (asymmetry 0.50) at Pu1 and +27.1 (asymmetry 0.31) at Pu2. That isn't given as a value, since the f shell may be partly filled, and this calculation can't be relied on for which of its orbitals are filled.", "By Löwdin's projections, I1's p orbital along the axis of Vzz holds 1.83 electrons, and the two across it 1.68 each on average; I2's p orbital along the axis of Vzz holds 1.67 electrons, and the two across it 1.73 each on average; I3's p orbital along the axis of Vzz holds 1.71 electrons, and the two across it 1.72 each on average. These counts move charge from anions to cations, so they compare only between sites with like neighbours, and to about 0.03 electron. In our tests an imbalance of under 0.2 electron followed the gradient poorly.", "At P, a coarser mesh of k-points may change the gradient by up to a quarter, or by 0.04 × 10²¹ V/m² where it is small.", "The remaining notes are on the crystal's structure and ground state.", "By learned potentials' estimate, a mixture with Pu₃PI₃ (structure by analogy, space group I4_132), which is not calculated here, lies about 6 meV per atom below the lowest calculated mixture of competing phases. That is too little for an estimate to count, so the energy above the hull may be too low. The estimate rests on a structure that a learned potential relaxed, and DFT didn't.", "The lowest calculated mixture of competing phases rests on the fitted energy of Pu, with which that metal's compounds can be off by 1 eV for each of its atoms. Alloys and other metal-rich compounds of Pu are left out in r²SCAN+U, and one of them might lower the mixture.", "The electrons with a U may settle in several states, and this is the lowest that a search found in this cell.", "The crystal comes out as a metal with its U, which suits insulators: a U favours moments, and an order of charges or orbitals that would open a gap can be missed.", "Spin–orbit coupling takes the ground state's density of states at the Fermi level from 0.87 to 1.06 per eV per atom. So large a change may come from a sharp peak, and is then unreliable."]}, "run_times": {"this_property": ["r²SCAN+U single point with electric field gradients, 2 runs (20 atoms, spin-polarised): 7.2 min (144 k-points) and 25 min (300 k-points) on 16 vCPUs (Intel Xeon).", "r²SCAN+U single point (20 atoms, 144 k-points, spin-polarised): 6.8 min on 16 vCPUs (Intel Xeon).", "Together these used 10 vCPU-hours."]}}